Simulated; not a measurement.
{"formula": "Ag2Au3Sn2", "space_group": "C2/m", "property": "electric field gradients and quadrupole couplings", "method": {"name": "r²SCAN", "program": "dft", "known_error": "These runs use's own PAW data, which differ from the ground state's."}, "notes": ["The gradients are for atoms at rest. Vzz is the tensor's principal value of largest size. A coupling is the size of eQVzz/h, for the isotope's tabulated quadrupole moment Q (Stone, IAEA, INDC(NDS)-0833, 2021). A site's number counts its element's sites in the structure's order.", "Spin–orbit coupling is left out, which can move the gradients at and beside Au and Sn. In our tests it moved some heavy elements' by next to nothing, and Bi's in Bi₂Se₃ by over half."], "caution": "Some of these results are doubtful; see the notes after them.", "structure": {"cell": {"a": 11.701, "b": 3.851, "c": 6.673, "beta": 109.57}, "sites": [["Ag", "4i", 0.4179, 0, 0.2753], ["Au", "2a", 0, 0, 0], ["Au", "4i", 0.1182, 0, 0.4343], ["Sn", "4i", 0.3033, 0, 0.8208]], "relaxed_in": "r²SCAN", "starting_structure": "a calculated one from the Alexandria database"}, "values": {"sites": {"Ag": {"Vzz_1e21_V_per_m2": 2.83, "asymmetry": 0.52}, "Au1": {"Vzz_1e21_V_per_m2": -22.2, "asymmetry": 0.12, "Vzz_axis": "towards a neighbouring Au", "isotope": "197Au", "quadrupole_coupling_size_MHz": 293, "highest_NQR_line_MHz": 147}, "Au2": {"Vzz_1e21_V_per_m2": -17.6, "asymmetry": 0.14, "Vzz_axis": "towards a neighbouring Au", "isotope": "197Au", "quadrupole_coupling_size_MHz": 233, "highest_NQR_line_MHz": 117}, "Sn": {"Vzz_1e21_V_per_m2": -16.6, "asymmetry": 0.06}}}, "ground_state": {"method": "r²SCAN", "program": "dft", "energy_above_hull_meV_per_atom": 88, "magnetic_order": "none"}, "notes_on_the_results": {"notes": ["By Löwdin's projections in the DFT code, Au1's d orbitals hold 9.70 electrons, and dxy + dx²−y² − (dxz + dyz)/2 − dz² is +0.04, with z along the axis of Vzz; Au2's d orbitals hold 9.71 electrons, and dxy + dx²−y² − (dxz + dyz)/2 − dz² is +0.05, with z along the axis of Vzz. These counts move charge from anions to cations, so they compare only between sites with like neighbours, and to about 0.03 electron. A positive imbalance makes Vzz more positive, but uneven p orbitals, which aren't counted, often outweigh it.", "The gradient at Au1 and Au2 is less sure than the known error says. Those of linear gold(I) were 11 to 38% too small, and those of square-planar gold(III) up to 1.9 mm/s off, most of all where the measured one is near zero.", "At Ag and Sn, a coarser mesh of k-points may change the gradient by up to a quarter, or by 0.04 × 10²¹ V/m² where it is small."]}, "run_times": {"this_property": ["r²SCAN single point with electric field gradients (7 atoms, 2,916 k-points): 86 s on 16 vCPUs (Intel Xeon).", "r²SCAN single point with electric field gradients on a coarser k-mesh as a check (7 atoms, 1,470 k-points): 2.0 min on 4 vCPUs (Intel Xeon).", "r²SCAN single point (7 atoms, 720 k-points): 19 s on 16 vCPUs (AMD EPYC).", "Together these used 36 vCPU-minutes."]}}